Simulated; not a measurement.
{"formula": "RbSr2Nb3O10", "space_group": "P4/mmm", "property": "Seebeck coefficient against doping and temperature", "of": {"carriers": "electrons"}, "method": {"name": "Boltzmann equation at a constant relaxation time, on HSE06's bands with spin–orbit coupling, as our own script fitted them to its levels and r²SCAN's", "program": "The DFT code and BoltzTraP2 26.3.1", "known_error": "In our only tests with gaps over 1 eV in r²SCAN, on three oxides and TiCoSb, whose gaps reach 2.2 eV, it fell short of all 14 measured coefficients, typically by a third. Our checks add no k-points between the lines that a note describes, so a value can occasionally be off by several times what they show, above all where many bands cross near an edge, as in a supercell."}, "notes": ["Each mass is that of one parabolic band with as many electrons and the same conductivity or Seebeck coefficient.", "While one sign of carrier conducts, the coefficient depends on how the relaxation time changes with energy, and not on its length. The second set of values has scattering in proportion to the density of states, which in doped crystals missed measurements by more, nearly always falling short, and sometimes had the wrong sign.", "The highest power factor is sought among the dopings of 10¹⁷ to 10²¹ per cm³ that give the coefficient the carriers' own sign, and leave the Fermi level within 0.5 eV of the gap.", "Doping only moves the Fermi level in the static crystal's bands, which is crude at 10²¹ per cm³. Phonon drag and polarons are left out, and whether the crystal can be so doped or so heated isn't calculated.", "The remaining notes are on the crystal's structure and ground state.", "The gap in r²SCAN is typically 20 to 30% too narrow, by our tests."], "caution": "Some of these results are doubtful; see the notes after them.", "values": {"net_doping_per_cm3": [1e+18, 1e+19, 1e+20, 1e+21], "seebeck_coefficient_microvolt_per_K": {"300 K": [-431, -233, -56, null], "600 K": [-491, -292, -101, null], "900 K": [-526, -328, -134, null]}, "seebeck_coefficient_with_scattering_by_density_of_states_microvolt_per_K": {"300 K": [-428, -230, -53, null], "600 K": [-486, -288, -96, null], "900 K": [-519, -321, -124, null]}, "seebeck_coefficient_by_axis_microvolt_per_K": {"a": {"300 K": [-431, -233, -56, null], "600 K": [-491, -292, -101, null], "900 K": [-526, -328, -134, null]}, "c": {"300 K": [null, null, null, null], "600 K": [null, null, null, null], "900 K": [null, null, null, null]}}, "conductivity_over_relaxation_time_1e18_per_ohm_m_s": {"300 K": [0.065, 0.65, 6.2, null], "600 K": [0.063, 0.63, 6.1, null], "900 K": [0.062, 0.61, 5.9, null]}, "conductivity_over_relaxation_time_by_axis_1e18_per_ohm_m_s": {"a": {"300 K": [0.097, 0.97, 9.3, null], "600 K": [0.095, 0.94, 9.1, null], "900 K": [0.092, 0.92, 8.9, null]}, "c": {"300 K": [null, null, null, null], "600 K": [null, null, null, null], "900 K": [null, null, null, null]}}, "fermi_level_above_the_conduction_band_bottom_eV": {"300 K": [-0.08, -0.01, 0.12, null], "600 K": [-0.19, -0.07, 0.12, null], "900 K": [-0.32, -0.14, 0.1, null]}, "conductivity_mass_in_electron_masses": {"300 K": [0.43, 0.44, 0.45, null], "600 K": [0.45, 0.45, 0.46, null], "900 K": [0.46, 0.46, 0.47, null]}, "seebeck_mass_in_electron_masses": {"300 K": [0.61, 0.59, 0.41, null], "600 K": [0.49, 0.48, 0.39, null], "900 K": [0.43, 0.42, 0.37, null]}, "highest_power_factor_over_relaxation_time_1e10_W_per_m_K2_s": {"300 K": 3.9, "600 K": 7.6, "900 K": 11}, "doping_at_that_power_factor_per_cm3": {"300 K": 2e+19, "600 K": 4e+19, "900 K": 7e+19}, "seebeck_coefficient_at_that_power_factor_microvolt_per_K": {"300 K": -168, "600 K": -168, "900 K": -168}, "gap_of_these_bands_eV": 2.91}, "structure": {"cell": {"a": 3.933, "c": 15.24}, "sites": [["Rb", "1a", 0, 0, 0], ["Sr", "2g", 0, 0, 0.3543], ["Nb", "1d", 0.5, 0.5, 0.5], ["Nb", "2h", 0.5, 0.5, 0.2135], ["O", "2e", 0, 0.5, 0.5], ["O", "2h", 0.5, 0.5, 0.098], ["O", "2h", 0.5, 0.5, 0.372], ["O", "4i", 0, 0.5, 0.2407]], "relaxed_in": "r²SCAN", "starting_structure": "a measured one from the Crystallography Open Database"}, "ground_state": {"method": "r²SCAN", "program": "dft", "energy_above_hull_meV_per_atom": 0, "magnetic_order": "none"}, "notes_on_the_results": {"notes": ["The bands are r²SCAN's, corrected by a fit to HSE06's own levels at 36 k-points. Near the edges the fit misses a point that is left out of it by about 8 meV, on average.", "The bands have a gap of 2.91 eV, against a gap of 1.99 eV in r²SCAN with spin–orbit coupling.", "The sums count the calculated bands' states within 1.2 eV of the band edges, with BoltzTraP2's limit on the Fermi function's argument (fd._FD_XMAX) set to 60. For the second set, our script finds the mean squared velocity at each energy in bins of 0.005 meV, on up to eight randomly shifted k-meshes.", "BoltzTraP2 interpolated the bands from 504 k-points that symmetry leaves distinct, and misses further points near the edges by about 1 meV. The crystal's lattice planes lie up to 15.2 Å apart, so each k-point near a band edge was put on a line of 16 across the zone, at right angles to those planes. As a check, the sums were repeated with lines of half as many, and with a Fourier series that is smoother from one line to the next, each time with other random shifts. That changes the given tables of Seebeck coefficients and conductivities by 4% or less, with a coefficient's size taken as at least 86 μV/K and at most 500. Any that it changes by over 5%, or doesn't give, is null, as is an axis's coefficient wherever its conductivity is. So is any mass or power factor that rests on one, or itself changes by over 10%, or whose best doping isn't settled. The values along an axis are null wherever it conducts under 2% as well as the best, since the fit's errors of a few meV can exceed the bands' own dispersion along it.", "A Seebeck coefficient is also null where the Fermi level would lie over 0.5 eV beyond the gap, which wasn't calculated.", "The values without an axis are for grains of all orientations side by side. It can conduct under 5% as well along c as it does at best, so the coefficient there is of little use."]}, "run_times": {"this_property": ["r²SCAN+SOC single point with band energies, 6 runs (16 atoms, 36 k-points): from 8 s (bands at 6 k-points) to 24 s (bands at 59 k-points) on 16 vCPUs (AMD EPYC), summing to 88 s.", "Gaussian-process model of a hybrid's correction to the bands, 3 runs: 2 to 3 s each on 4 vCPUs (AMD EPYC), summing to 7 s.", "HSE06+SOC single point with band energies, 2 runs (16 atoms, 18 k-points, light settings): 61 s (bands at 12 k-points) and 2.3 min (bands at 18 k-points) on 16 vCPUs.", "r²SCAN+SOC single point with band energies, 4 runs (16 atoms, 36 k-points): from 61 s to 2.1 min (both of those: bands at 90 k-points) on 16 vCPUs (Intel Xeon), summing to 5.5 min.", "BoltzTraP2, band interpolation and Boltzmann transport, 3 runs (16 atoms, 13 bands): from 23 s to 36 s (both of those: 504 irreducible k-points) on 4 vCPUs (AMD EPYC), summing to 86 s.", "Together these used 2.8 vCPU-hours."]}}